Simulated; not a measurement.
{"formula": "Ba4YSn3O12", "space_group": "Im-3m", "property": "Mössbauer parameters", "of": {"nucleus": "119Sn"}, "method": {"name": "r²SCAN", "program": "dft", "known_error": "In our tests its isomer shifts missed 27 measured ones by 0.12 mm/s on average, and its splittings were typically a quarter off, and too large for tin(II)."}, "notes": ["The parameters are for atoms at rest. Velocities are for the γ ray of 23.87 keV. The splitting has the sign of eQVzz, for the excited level's tabulated quadrupole moment Q of −132 mb (Stone, IAEA, INDC(NDS)-0833, 2021).", "The hyperfine field rests on the calculated magnetic order, leaves out its orbital and dipolar parts, and isn't given as a value. At Sb in Pd₂MnSb it was 15% too large (Phys. Rev. C 13, OSTI 7362589).", "The isomer shift is against CaSnO₃ or SnO₂, from the density at the nucleus by a straight line that is fitted to the measured shifts of 27 sites. How well it ranks similar crystals hasn't been tested.", "Spin–orbit coupling is left out, which can move the gradients at and beside Sn. In our tests it moved some heavy elements' by next to nothing, and Bi's in Bi₂Se₃ by over half.", "The gradients are those of the magnetic state, whose order, uneven filling of the orbitals or slight distortion can give a site a gradient or an asymmetry that the structure's symmetry forbids.", "The remaining notes are on the crystal's structure and ground state.", "Without a U, r²SCAN can turn an insulating oxide or halide with moments into a metal.", "r²SCAN can give a metal moments that are too large, or that the real one lacks, and can choose the wrong order."], "caution": "The crystal's structure or ground state is in some doubt; see the notes after the results.", "structure": {"cell": {"a": 8.41}, "sites": [["Ba", "8c", 0.25, 0.25, 0.25], ["Y", "2a", 0, 0, 0], ["Sn", "6b", 0, 0.5, 0.5], ["O", "12d", 0.25, 0, 0.5], ["O", "12e", 0.262, 0, 0]], "relaxed_in": "r²SCAN", "starting_structure": "a calculated one from the Alexandria database"}, "values": {"sites": {"Sn": {"isomer_shift_mm_per_s": 0.12, "quadrupole_splitting_mm_per_s": 1.15, "Vzz_1e21_V_per_m2": -13.9, "asymmetry": 0, "Vzz_axis": "along ⟨100⟩ (towards a neighbouring O)", "contact_hyperfine_field_T": null}}}, "ground_state": {"method": "r²SCAN", "program": "dft", "energy_above_hull_meV_per_atom": 22, "magnetic_order": "ferromagnetic", "kind_of_order_is_decided_in_this_method": false}, "notes_on_the_results": {"notes": ["At Sn the calculation gives a contact hyperfine field of −4.9 T, counted as positive along the crystal's net spin moment.", "By Löwdin's projections, Sn's valence shell holds 0.77 s and 1.51 p electrons, of which the p orbital along the axis of Vzz holds 0.51 electrons, and the two across it 0.50 each on average. These counts move charge from anions to cations, so they compare only between sites with like neighbours, and to about 0.03 electron. In our tests an imbalance of under 0.2 electron followed the gradient poorly. In a few test crystals an s electron was worth about +3.6 mm/s of shift, and a p electron −0.4.", "The remaining notes are on the crystal's structure and ground state.", "The magnetic order is undecided, since the lowest states are too close to rank with confidence.", "The ground state's Fermi level lies about 0.2 eV below a gap of about 3.5 eV, with 1 hole between them for every 20 atoms. A functional without exact exchange, or a high symmetry, can spread out a carrier that the real crystal traps."]}, "run_times": {"this_property": ["r²SCAN single point with electric field gradients, 2 runs (20 atoms, spin-polarised): 18 s (7×7×7 k-mesh) and 29 s (9×9×9 k-mesh) on 16 vCPUs (AMD EPYC).", "r²SCAN single point (20 atoms, 7×7×7 k-mesh, spin-polarised): 25 s on 16 vCPUs (AMD EPYC).", "Together these used 19 vCPU-minutes."]}}